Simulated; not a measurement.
{"formula": "Dy2CoSi2", "space_group": "C2/m", "property": "Bader charges", "method": {"name": "r²SCAN, with Bader's analysis of the density", "program": "our DFT code", "known_error": "In our tests on ten compounds of lanthanides with 4f in the core, our DFT code's charge on the lanthanide was 0.03 to 0.08 e higher than VASP's, and no other element's differed by more."}, "notes": ["Sites are numbered by element in the order of the structure's list, and are given only where an element's atoms differ by 0.05 e or more.", "A Bader charge is not an oxidation state: in a salt it's usually smaller, and in an alloy it also counts how the atoms share the space.", "Our own script averages the atoms' charges, and gives any maximum of the density on a bond between two like atoms of a non-metal or metalloid to those atoms.", "Electrons between the atoms, as in an electride, count as an atom's unless the density has a maximum there.", "The remaining notes are on the crystal's structure and ground state.", "Dy is calculated as trivalent, with its 4f electrons held in the core, so their moment and levels are left out. Its PAW file is pslibrary's, regenerated with an added f projector that was set by agreement with VASP.", "r²SCAN puts the magnetic metals Cr, Fe and Co too low in energy beside many of their compounds, so one that has been made can seem unstable, most of all where that element is among its competing phases.", "r²SCAN can give a metal moments that are too large, or that the real one lacks, and can choose the wrong order."], "caution": "The crystal's structure or ground state is in some doubt; see the notes after the results.", "values": {"mean_charges_e": {"Dy": 1.42, "Co": -0.64, "Si": -1.1}, "charges_of_unlike_sites_e": {"Dy1": 1.47, "Dy2": 1.37, "Si1": -0.74, "Si2": -1.47}, "mean_basin_volumes_Å3": {"Dy": 17.2, "Co": 15.6, "Si": 21.7}}, "structure": {"cell": {"a": 10.376, "b": 4.144, "c": 9.977, "beta": 119.26}, "sites": [["Dy", "4i", 0.0018, 0, 0.3285], ["Dy", "4i", 0.188, 0, 0.1023], ["Co", "4i", 0.2724, 0, 0.6262], ["Si", "4i", 0.3464, 0, 0.4347], ["Si", "4i", 0.4989, 0, 0.1262]], "relaxed_in": "r²SCAN", "starting_structure": "a measured one from the Crystallography Open Database"}, "ground_state": {"method": "r²SCAN", "program": "our DFT code", "energy_above_hull_meV_per_atom": 24, "magnetic_order_without_4f_moments": "antiferromagnetic"}, "notes_on_the_results": {"notes": ["The remaining notes are on the crystal's structure and ground state.", "In its magnetic order, a distortion shifts atoms by up to 0.01 Å, which is averaged out in the structure that is given."]}, "run_times": {"this_property": ["Our DFT code, r²SCAN single point with Bader charges (40 atoms, 144 k-points, spin-polarised): 5.7 min on 16 vCPUs (AMD EPYC)."]}}